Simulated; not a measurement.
{"formula": "TlLa2ScO6", "space_group": "P2_1/c", "property": "electric field gradients and quadrupole couplings", "method": {"name": "r²SCAN", "program": "dft", "known_error": "In our tests on 74 crystals, 83 quadrupole couplings of various elements lay typically 10% from the measured ones, and within 25% four times in five, though small ones can be far off."}, "notes": ["The gradients are for atoms at rest. Vzz is the tensor's principal value of largest size. A coupling is the size of eQVzz/h, for the isotope's tabulated quadrupole moment Q (Stone, IAEA, INDC(NDS)-0833, 2021). A site's number counts its element's sites in the structure's order.", "Spin–orbit coupling is left out, which can move the gradients at and beside Tl. In our tests it moved some heavy elements' by next to nothing, and Bi's in Bi₂Se₃ by over half.", "We haven't compared a gradient at Tl with measurement, so the known error doesn't cover it.", "The remaining notes are on the crystal's structure and ground state.", "The gap in r²SCAN is typically 20 to 30% too narrow, by our tests."], "caution": "Some of these results are doubtful; see the notes after them.", "values": {"sites": {"Tl": {"Vzz_1e21_V_per_m2": 6.45, "asymmetry": 0.32}, "La": {"Vzz_1e21_V_per_m2": -13.9, "asymmetry": 0.45, "isotope": "139La", "quadrupole_coupling_size_MHz": 69.3, "highest_NQR_line_MHz": 14.5}, "Sc": {"Vzz_1e21_V_per_m2": 0.95, "asymmetry": 0.98, "isotope": "45Sc", "quadrupole_coupling_size_MHz": 5.07, "highest_NQR_line_MHz": 0.974}, "O1": {"Vzz_1e21_V_per_m2": 4.64, "asymmetry": 0.65, "isotope": "17O", "quadrupole_coupling_size_MHz": 2.87, "highest_NQR_line_MHz": 0.806}, "O2": {"Vzz_1e21_V_per_m2": 4.99, "asymmetry": 0.54, "isotope": "17O", "quadrupole_coupling_size_MHz": 3.09, "highest_NQR_line_MHz": 0.882}, "O3": {"Vzz_1e21_V_per_m2": 4.75, "asymmetry": 0.13, "isotope": "17O", "quadrupole_coupling_size_MHz": 2.94, "highest_NQR_line_MHz": 0.88}}}, "structure": {"cell": {"a": 5.742, "b": 5.98, "c": 10.079, "beta": 124.62}, "sites": [["Tl", "2a", 0, 0, 0], ["La", "4e", 0.2327, 0.0548, 0.7482], ["Sc", "2d", 0.5, 0, 0.5], ["O", "4e", 0.1467, 0.1876, 0.4423], ["O", "4e", 0.2483, 0.7077, 0.4342], ["O", "4e", 0.3783, 0.0493, 0.261]], "relaxed_in": "r²SCAN", "starting_structure": "a calculated one from the Alexandria database"}, "ground_state": {"method": "r²SCAN", "program": "dft", "energy_above_hull_meV_per_atom": 26, "magnetic_order": "none"}, "notes_on_the_results": {"notes": ["Where the asymmetry is near 1, Vzz's sign and axis say little."]}, "run_times": {"this_property": ["r²SCAN single point with electric field gradients (20 atoms, 140 k-points): 7 s on 16 vCPUs (Intel Xeon)."]}}